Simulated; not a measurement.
{"property": "adsorption energy", "adsorbate": "MeOH", "adsorbate_name": "methanol", "adsorbate_formula": "CH4O", "surface": "bare Cu₂O(111)", "series": ["Adsorption of water and the alcohols, ROH, on bare Cu₂O(111), changing the group R", "Adsorption of MeOH on bare oxides, changing the oxide"], "definition": "The energy of the slab with one adsorbate, less those of the relaxed clean slab and the free adsorbate, so that a negative one means binding. It has no zero-point, thermal or spin–orbit term.", "method": "Plane-wave PAW DFT, with a dipole correction and Gaussian smearing of 0.01 eV, extrapolated to none. r²SCAN+rVV10 relaxed the slabs at a cutoff of 570 eV with the Γ point. rev-vdW-DF2, RPBE-D3, HSE06-D3 and ωB97M-V are self-consistent single points on those structures, at 510 eV (570 for ωB97M-V). D3 is the dftd3 library's, with zero damping for RPBE and Becke–Johnson damping for HSE06. The free adsorbate is in a box, at Γ. The DFT code's cutoffs are the middle of a smooth edge, and its single points have its search for lower electronic states. The slab's runs have no spin, and that with the adsorbate was tested for a magnetic state.", "slab": "The slab was cut from the bulk crystal, with 4 trilayers, of which the lowest 2 are held. Its back is bare and relaxed. Its cell has 32 O and 64 Cu, and one adsorbate on one side, which is 0.81 per nm².", "search": "The learned potential PET-MAD with D3 proposed poses from 80 starts and 48 further moves. DFT took a few steps in 10 trials, and went on to relax 5. The search was for the whole molecule, and didn't look for its reactions, whose products may lie much lower. Starts were put in contact, so a barrier may lie between the gas and a structure here.", "known_errors": "Against 25 measured energies of small molecules on bare MgO, TiO₂ and ZnO, r²SCAN+rVV10 passed our check. It missed them by 0.12 eV on average (20% of their mean), always binding too strongly, and changes between like cases by 0.08 eV (23%). The other methods' errors in the energies were 9% in rev-vdW-DF2, 17% in RPBE-D3, 24% in HSE06-D3 and 19% in ωB97M-V. In 76 adsorptions of molecules on silicon and, less often, its oxide and nitride, mostly weak ones, the mean differences from our values corrected to CCSD(T) were 8% (0.05 eV) for r²SCAN+rVV10, 10% for rev-vdW-DF2, 12% for ωB97M-V, 15% for RPBE-D3 and 17% for HSE06-D3. In 70 random cases, two searches that were at least as thorough as this one differed by over 0.05 eV in five (by up to 1.2 eV, or about 50%), and in a sixth only one of them found a minimum with the molecule whole. So a lower structure is missed in a few per cent or more. In 25 cases, 1.3 to 2 times the area moved the energy by 0.02 eV on average (1%), and 0.19 at most. In 27 cases on nine crystalline faces, a slab half as thick again moved it by 0.01 eV on average (1%) and 0.08 at most, but on rutile TiO₂(110) the thickness moved it by up to 0.3 eV (12%).", "notes": ["This is the stoichiometric face, whose singly bonded Cu have sunk sideways, 1.6 Å from their sites, and move easily. A face without them may be more stable, and wasn't tried.", "Relaxed again without the adsorbate, the slab ended 0.12 eV below its first form in r²SCAN+rVV10, and the energies count from that lower one. The search was then made again on the lowered slab, and its counts are of that second one."], "adsorption_energy_eV": {"r²SCAN+rVV10": -1.21, "rev-vdW-DF2": -1.07, "RPBE-D3": -1.09, "HSE06-D3": -1.26, "ωB97M-V": -1.42}, "agreement": "The 5 functionals agree on the sign. They span 0.35 eV, or 29% of r²SCAN+rVV10's value.", "log10_of_the_desorption_rate_per_s": {"about": "Only an estimate, which takes the binding energy for the barrier. Its prefactor of 1e15 per second is assumed, and could be off by two or three powers of ten. Each 0.1 eV of error in the energy is about another, and r²SCAN+rVV10 mostly binds too strongly, so the true rate is probably higher, and may lie outside the range. A reaction may come first.", "150 °C": {"r²SCAN+rVV10": 1, "range_over_the_functionals": [-2, 2]}, "300 °C": {"r²SCAN+rVV10": 4, "range_over_the_functionals": [3, 6]}}, "in_r²SCAN+rVV10": {"geometry": {"about": "A bond here is a distance within 0.4 Å of the sum of two covalent radii, or 0.3 Å with H.", "binding": "Its O is bonded to 1 Cu of the surface. It donates 1 hydrogen bond.", "bonds_to_the_surface": {"adsorbate O (which had bonds to 1 C and 1 H) to surface Cu (which had bonds to 1 O)": {"ang": [1.92], "bond_index_ICOBI": [0.27]}}, "hydrogen_bonds_ang": [{"adsorbate O–H···O": 1.89}], "height_of_its_lowest_O_over_the_outermost_O_ang": 1.22, "its_most_changed_bonds_free_and_adsorbed_ang": {"C–O": [[1.42, 1.446]], "O–H": [[0.96, 0.985]], "C–H": [[1.095, 1.09], [1.095, 1.093], [1.088, 1.086]]}, "angles_free_and_adsorbed_deg": {"at its bonded O": [[108.1], [109.8]]}, "largest_move_in_the_slab_but_for_H_ang": {"Cu": 0.81}, "shortest_distance_to_its_periodic_images_ang": 9.34}, "parts_of_the_energy_eV": {"straining_the_slab": 0.41, "straining_the_adsorbate": 0.04, "joining_the_two_in_those_shapes": -1.66}, "rVV10's_term_within_the_whole_eV": -0.19, "bader_charges_e": {"net_on_the_adsorbate's_atoms": 0.06, "at_its_closest_bonds_before_and_after": {"adsorbate O (which had bonds to 1 C and 1 H)": [-1.11, -1.16], "surface Cu (which had bonds to 1 O)": [0.33, 0.57]}}, "dipole_of_the_free_adsorbate_debye": 1.6, "shift_of_the_vacuum_level_on_adsorption_eV": -0.56, "vibrations": {"about": "Harmonic and unscaled. The slab is fixed but for atoms bonded to the adsorbate (unless 6.5 or more times as heavy as their partner), so some modes are partly the slab's. The zero-point change is with all of it fixed. The adsorbed list has only modes with over 12% of their kinetic energy on the adsorbate. Modes against the surface are rough, and those under 100 cm⁻¹ aren't listed.", "free_per_cm": [3829, 3113, 3035, 2982, 1507, 1494, 1472, 1373, 1172, 1082, 1041, 301], "adsorbed_per_cm": [3351, 3154, 3102, 3016, 1492, 1476, 1464, 1400, 1172, 1135, 995, 781, 426, 242, 189, 170, 128, 104], "change_of_zero_point_energy_on_adsorption_eV": 0.07}, "other_relaxed_structures": [{"binding": "1 of its H is bonded to 1 Cu of the surface; its C is bonded to 1 Cu of the surface. It donates 1 hydrogen bond.", "closest_bonds": ["adsorbate H (which had bonds to 1 C) to surface Cu (which had bonds to 1 O), 1.73 Å", "adsorbate C (which had bonds to 3 H and 1 O) to surface Cu (which had bonds to 1 O), 2.39 Å"], "energy_from_the_same_zero_eV": -0.62}], "structure": {"about": "In Å, from the slab's nearest atom, with z along the outward normal.", "cell_ang": [[11.965, 0.0, 0.0], [-5.982, 10.362, 0.0], [0.0, 0.0, 26.0]], "adsorbate": ["C 1.98 2.31 2.19", "O 2.15 1.20 1.28", "H 1.13 2.93 1.88", "H 1.82 1.91 3.19", "H 2.88 2.90 2.15", "H 1.30 0.72 1.17"], "nearest_atoms_of_the_slab": ["O 0.00 0.00 0.00", "Cu 2.71 1.48 -0.54", "Cu 1.40 -0.89 -0.77", "Cu -0.09 1.66 -0.75", "O 3.31 4.54 0.04", "Cu 1.73 4.06 -0.72", "O -0.01 3.50 -1.00", "Cu 4.78 3.68 -0.55", "Cu -1.32 -1.10 -0.56", "O 2.95 -1.88 -1.00", "O 3.27 1.54 -2.30"]}}, "orbital_levels_from_the_vacuum_eV": {"about": "A thin slab's edges differ from a thick crystal's, and may be those of either face. An empty level within 1.2 eV of the vacuum is left out.", "r²SCAN+rVV10": {"free_adsorbate": {"highest_filled": -6.6}, "clean_slab_on_the_mesh": {"highest_filled": -5.03, "lowest_empty": -4.17}, "with_the_adsorbate_on_the_mesh": {"highest_filled": -4.47, "lowest_empty": -3.56, "shares_of_those_on_the_adsorbate": [0.0, 0.0]}}, "HSE06": {"free_adsorbate": {"highest_filled": -7.58}, "clean_slab_on_the_mesh": {"highest_filled": -5.62, "lowest_empty": -3.61}, "with_the_adsorbate_on_the_mesh": {"highest_filled": -5.1, "lowest_empty": -3.03, "shares_of_those_on_the_adsorbate": [0.0, 0.01]}}}, "runs_below": "They are those on the slab with its adsorbate, and any that ran out of memory. The references' had like inputs, and are left out with their warnings. The first steps were stopped after six on purpose, which the DFT code can call a failure.", "run_times": ["search for poses with the learned potential PET-MAD-S 1.6.0 and D3, 2 runs (102 atoms): 1,338 to 1,690 s each on 16 vCPUs (AMD EPYC).", "r²SCAN+rVV10 first steps from several poses in the DFT code, 6 runs (102 atoms): 115 to 647 s each on 8 vCPUs (AMD EPYC).", "r²SCAN+rVV10 relaxation, 8 runs (102 atoms): 35 to 112 s each on 8 vCPUs (AMD EPYC).", "r²SCAN+rVV10 forces at displaced structures, for vibrations, in the DFT code, 2 runs (102 atoms): 1,741 to 1,915 s each on 8 vCPUs (AMD EPYC).", "r²SCAN+rVV10 single point, 5 runs (102 atoms): 328 to 447 s each on 8 vCPUs (AMD EPYC).", "rev-vdW-DF2 and RPBE single points (102 atoms): 71 s on 8 vCPUs (AMD EPYC).", "HSE06 single point (102 atoms): 17 s on one H200.", "ωB97M-V single point (102 atoms): 27 s on one H200."]}